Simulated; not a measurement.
{"formula": "MnGa4O8", "space_group": "C2/m", "property": "orbital make-up of the electronic states", "method": {"name": "r²SCAN+U (U = 1.7 eV on Mn), with Löwdin's projections of the states", "program": "our DFT code", "known_error": "In our tests on eleven compounds of Cr to Ni, VASP's U, which acts on other orbitals than our DFT code's, gave the d states 1 to 9 points more of the valence edge, in one made the lowest empty state another band's, and moved the d states' centre up by up to 0.4 eV and the anion's p down by up to 0.6 in the five where those were compared, while another choice of orbitals often changes a share by 10 to 60% of itself."}, "notes": ["Our DFT code projects the states on free atoms' orbitals, made orthogonal by Löwdin's method, and our own script averages over energy, so counts and shares are approximate.", "A shell's centre is the mean energy of the middle 80% of its filled states, over all its element's atoms, and its marks are the means around their 10% and 90% points. Its count includes its share of the bonds, so a formally empty shell has one too.", "What a shell has below the lowest energy that is counted, as in the 2s bands of N, O and F, is left out, so its count can be short.", "Energies are from the valence-band top, and states are counted down to −12 eV, or −17 for Ga 4s. A shell may have gaps between its marks, so its centre is a mean and needn't be a level. Weight in a distant band can pull a mark far out, and the centre too.", "The U lowers the filled states of the shell that it acts on and raises the empty ones, so these figures depend on its size.", "The shares of the highest filled and the lowest empty state are means over any states that are degenerate with them. Those within 0.3 eV can differ, since a flatter band nearby can outweigh that state.", "The rest of the states lies in shells that aren't named, such as most elements' outer s, or in no orbital, as between the atoms. Most metals' empty p shells aren't projected on, so their neighbours' counts and shares take in part of that weight.", "The remaining notes are on the crystal's structure and ground state.", "In our tests on oxides, the gap in r²SCAN with a U missed measured ones by 0.5 eV on average, and was about as often too wide as too narrow.", "r²SCAN+U can choose the wrong magnetic order, or give one to a crystal that really has none."], "caution": "The crystal's structure or ground state is in some doubt; see the notes after the results.", "values": {"filled_shells": {"Mn 3d": {"electrons_per_atom": 4.7, "centre_eV": -3.78, "lower_mark_eV": -5.7, "upper_mark_eV": -1.3}, "Ga 4s": {"electrons_per_atom": 0.5, "centre_eV": -5.85, "lower_mark_eV": -7.0, "upper_mark_eV": -3.4}, "Ga 4p": {"electrons_per_atom": 0.7, "centre_eV": -3.66, "lower_mark_eV": -5.7, "upper_mark_eV": -1.7}, "O 2p": {"electrons_per_atom": 4.9, "centre_eV": -2.62, "lower_mark_eV": -5.7, "upper_mark_eV": -0.6}}, "shares_within_0.3_eV_of_the_valence_band_top_percent": {"O 2p": 91, "Mn 3d": 7, "Ga 4p": 1, "the rest": 2}, "shares_within_0.3_eV_of_the_conduction_band_bottom_percent": {"Mn 3d": 53, "O 2p": 36, "Ga 4p": 2, "Ga 4s": 1, "the rest": 8}, "shares_of_the_highest_filled_state_percent": {"O 2p": 93, "Mn 3d": 5, "the rest": 1}, "shares_of_the_lowest_empty_state_percent": {"Mn 3d": 54, "O 2p": 34, "Ga 4p": 2, "Ga 4s": 1, "the rest": 9}, "other_spins_edge_below_the_valence_band_top_eV": 0.01, "other_spins_edge_above_the_conduction_band_bottom_eV": 0.89, "top_and_bottom_have_opposite_spins": false}, "structure": {"cell": {"a": 12.173, "b": 3, "c": 9.39, "beta": 124.56}, "sites": [["Mn", "2a", 0, 0, 0], ["Ga", "4i", 0.2415, 0, 0.6395], ["Ga", "4i", 0.4647, 0, 0.2835], ["O", "4i", 0.1104, 0, 0.6968], ["O", "4i", 0.1601, 0, 0.2186], ["O", "4i", 0.3543, 0, 0.5368], ["O", "4i", 0.4398, 0, 0.07]], "relaxed_in": "r²SCAN+U (U = 1.7 eV on Mn)", "starting_structure": "a calculated one, made by putting other elements into a structure from the Materials Project or the Crystallography Open Database and relaxing it with the learned potential PET-OMat"}, "ground_state": {"method": "r²SCAN+U", "program": "our DFT code", "energy_above_hull_meV_per_atom": 4, "magnetic_order": "ferromagnetic", "kind_of_order_is_decided_in_this_method": false}, "notes_on_the_results": {"notes": ["The remaining notes are on the crystal's structure and ground state.", "The magnetic order is undecided, since the lowest states are too close to rank with confidence."]}, "run_times": {"this_property": ["Our DFT code, r²SCAN+U single point with density of states (13 atoms, 9×9×9 k-mesh, 19×19×19 k-mesh for the density of states, spin-polarised): 3.8 min on 16 vCPUs (AMD EPYC)."]}}